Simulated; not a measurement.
{"formula": "GaC3H7S2", "space_group": "P-1", "property": "spin–orbit splittings at the band edges", "method": {"name": "r²SCAN with spin–orbit coupling", "program": "dft", "known_error": "In our tests on 11 semiconductors with no atom heavier than tellurium, r²SCAN's split-off energies were typically 5% under the measured ones (in Carrier and Wei, arXiv:cond-mat/0403409), while its gaps are usually too narrow, and its spin splittings have had only one test against measurement (Sakano et al., arXiv:1205.3005)."}, "notes": ["The bands, and so the gap, were made self-consistent with spin–orbit coupling, with no atom moved.", "The crystal has an inversion, which with time reversal keeps every level twofold, so no band's spins are split.", "Coordinates of k are in the reciprocal axes of the conventional cell.", "The remaining notes are on the crystal's structure and ground state.", "In a crystal of molecules, the gap in r²SCAN+rVV10 was typically 35 to 45% narrower than by G₀W₀ in our tests."], "structure": {"cell": {"a": 6.476, "b": 6.624, "c": 7.07, "alpha": 73.87, "beta": 81.18, "gamma": 84.93}, "sites": [["Ga", "2i", 0.1429, 0.2836, 0.0187], ["C", "2i", 0.2071, 0.0657, 0.2528], ["C", "2i", 0.2284, 0.5686, 0.6011], ["C", "2i", 0.3262, 0.6926, 0.7122], ["H", "2i", 0.0627, 0.6141, 0.5953], ["H", "2i", 0.0925, 0.9447, 0.2885], ["H", "2i", 0.2009, 0.1305, 0.3797], ["H", "2i", 0.3071, 0.6053, 0.4479], ["H", "2i", 0.2996, 0.8615, 0.6483], ["H", "2i", 0.3628, -0.0061, 0.2237], ["H", "2i", 0.4944, 0.6569, 0.7052], ["S", "2i", 0.226, 0.6373, 0.978], ["S", "2i", 0.2611, 0.284, 0.7044]], "relaxed_in": "r²SCAN+rVV10", "starting_structure": "a measured one from the Crystallography Open Database"}, "values": {"r²SCAN_gap_without_the_coupling_eV": 3.72, "r²SCAN_gap_with_the_coupling_eV": 3.72, "valence_top_at": "near k = (0.1, −0.29, 0)", "conduction_bottom_at": "zone-boundary point k = (0, 0.5, 0.5)", "valence_spin_splitting_meV": 0, "valence_spin_splitting_coefficient_α_eV_Å": 0, "conduction_spin_splitting_meV": 0, "conduction_spin_splitting_coefficient_α_eV_Å": 0}, "ground_state": {"method": "r²SCAN+rVV10", "program": "dft", "energy_above_hull_meV_per_atom": 113, "magnetic_order": "none"}, "notes_on_the_results": {"notes": ["Without the coupling, neither edge is a threefold level that lies clear of the other bands, so no split-off energy is given."]}, "run_times": {"this_property": ["r²SCAN single point (26 atoms, 36 k-points): 12 s on 4 vCPUs (AMD EPYC).", "r²SCAN single point (26 atoms, 144 k-points): 9 s on 16 vCPUs (AMD EPYC).", "r²SCAN single point with band energies, 3 runs (26 atoms, 36 k-points): from 6 s (bands at 15 k-points) to 9 s (bands at 60 k-points) on 16 vCPUs (AMD EPYC), summing to 23 s.", "r²SCAN+SOC single point with band energies (26 atoms, 36 k-points, with a search for the band edges over many further k-points): 15 s on 16 vCPUs (AMD EPYC).", "Together these used 13 vCPU-minutes."]}}